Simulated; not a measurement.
{"formula": "K2Cd2O3", "space_group": "P2_1/c", "property": "elastic stiffness", "method": {"name": "r²SCAN, from the stresses under strains of about 1% with the atoms relaxed, at 0 K", "program": "dft", "known_error": "In our tests of r²SCAN on semiconductors and insulators without moments, the bulk modulus was typically 6% from the measured one (167 crystals), and the shear modulus 4%, mostly too high (57)."}, "notes": ["The constants are the independent ones, in Voigt's notation, with x along a and y in the plane of a and b.", "The first three moduli are a polycrystal's, as Hill's means of Reuss's and Voigt's bounds, and they give the sound speeds and the Debye temperature. The hydrostatic bulk modulus is a single crystal's, in the limit of zero pressure. The minimum conductivity is Cahill's estimate of what vibrations alone would carry in the same solid fully disordered, at high temperature, and isn't the crystal's.", "An elastically stable crystal can still have unstable vibrations.", "The remaining notes are on the crystal's structure and ground state.", "The gap of an oxide of Zn, Cd, In or tetravalent Sn in r²SCAN is often half the real one."], "values": {"bulk_modulus_GPa": 54.2, "shear_modulus_GPa": 17.9, "young_modulus_GPa": 48.4, "poisson_ratio": 0.35, "elastically_stable": true, "elastic_constants_GPa": {"C11": 86.4, "C12": 34.2, "C13": 35.1, "C22": 73.9, "C23": 51.6, "C33": 88.3, "C44": 19.2, "C55": 14.2, "C66": 18.9, "C15": 1.5, "C25": -4.5, "C35": 3.7, "C46": 2.4}, "density_g_per_cm3": 4.58, "hydrostatic_bulk_modulus_GPa": 53.9, "bulk_modulus_bounds_GPa": [53.9, 54.5], "shear_modulus_bounds_GPa": [16.9, 19.0], "universal_anisotropy_index": 0.63, "bulk_over_shear_modulus": 3.02, "young_moduli_along_x_y_z_GPa": [67.8, 38.0, 47.6], "linear_compressibilities_along_x_y_z_per_TPa": [6.91, 7.42, 4.22], "longitudinal_sound_speed_km_per_s": 4.13, "transverse_sound_speed_km_per_s": 1.98, "mean_sound_speed_km_per_s": 2.23, "debye_temperature_K": 252, "minimum_lattice_thermal_conductivity_W_per_m_K": 0.65}, "structure": {"cell": {"a": 6.423, "b": 6.629, "c": 6.768, "beta": 117.88}, "sites": [["K", "4e", 0.1596, 0.1546, 0.4118], ["Cd", "4e", 0.3386, 0.6262, 0.5773], ["O", "2a", 0, 0, 0], ["O", "4e", 0.3704, 0.5986, 0.2626]], "relaxed_in": "r²SCAN", "starting_structure": "a measured one from the Crystallography Open Database"}, "ground_state": {"method": "r²SCAN", "program": "dft", "energy_above_hull_meV_per_atom": 0, "magnetic_order": "none"}, "run_times": {"this_property": ["r²SCAN relaxation in a fixed cell for the elastic constants, 9 runs (14 atoms, 72 k-points): from 10 s (4 steps) to 23 s (5 steps) on 16 vCPUs (AMD EPYC), summing to 2.3 min."]}}